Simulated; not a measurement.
{"formula": "ZnAlPSe", "space_group": "R3m", "property": "point defect", "of": {"defect": "Al vacancy"}, "method": {"name": "HSE06 supercell at one k-point, with the atoms held where r²SCAN left them after a search in PBEsol, and corrected for its size", "program": "VASP 6.6.1, with our DFT code for the band gap and the permittivities, and pydefect 0.10.1 for the correction", "known_error": "This sort of defect wasn't checked systematically, but donors' levels deeper than 0.1 eV were 0.3 eV from measured ones on average, and anion vacancies' 0.5 eV; it binds localised holes less deeply than our study in r²SCAN, by up to 2 eV in the widest gaps."}, "notes": ["Charges from +3 to −3 were calculated, in a supercell of 48 atoms whose images lie 10.4 Å apart. There, at one mean-value k-point, away from Γ, VASP relaxed 43 defect structures with PBEsol, and then, with r²SCAN, the best at each charge that the defect held. A relaxation stops, often at its first step in the second functional, once it is predicted to gain under 4 meV more in the first or 8 meV in the second, and that gain is counted. One that runs out of steps may have up to 50 meV left. The size correction (after Kumagai and Oba) uses a static permittivity of 9.4 to 9.6 by axis.", "At a charge of −1 or above, the vacancy's holes can bond the anions around it in many ways. So further starting structures brought those anions together, or moved one towards the empty site. The most promising new structures, if any, were also relaxed in r²SCAN, and count where it finds them clearly lower. A still lower one isn't ruled out.", "The remaining notes are on the crystal's structure and ground state.", "The gap in r²SCAN is typically 20 to 30% too narrow, by our tests."], "caution": "Some of these results are doubtful; see the notes after them.", "structure": {"cell": {"a": 3.924, "c": 19.337}, "sites": [["Zn", "3a", 0, 0, 0], ["Al", "3a", 0, 0, 0.4908], ["P", "3a", 0, 0, 0.1207], ["Se", "3a", 0, 0, 0.617]], "relaxed_in": "r²SCAN", "starting_structure": "a calculated one, made by putting other elements into a structure from the Materials Project or the Crystallography Open Database and relaxing it with the learned potential PET-OMat"}, "values": {"host_band_gap_eV": 2.91, "stable_charges": null, "transition_levels": [{"charges": "+3/+2", "above_valence_band_eV": 0.58, "below_conduction_band_eV": 2.34}, {"charges": "+2/+1", "above_valence_band_eV": 0.85, "below_conduction_band_eV": 2.06}, {"charges": "+1/-1", "above_valence_band_eV": 1.12, "below_conduction_band_eV": 1.79}, {"charges": "-1/-2", "above_valence_band_eV": null, "below_conduction_band_eV": null}, {"charges": "-2/-3", "above_valence_band_eV": 1.88, "below_conduction_band_eV": 1.03}]}, "ground_state": {"method": "r²SCAN", "program": "our DFT code", "energy_above_hull_meV_per_atom": 9, "magnetic_order": "none"}, "notes_on_the_results": {"notes": ["VASP then ran HSE06 on eight of the defect's structures and on the perfect cell, with the atoms held. Those are the states that were stable in r²SCAN or might become so, and the hybrid hasn't tested any other charge. The valence-band top is the perfect cell's highest level, moved by r²SCAN's step from its k-point to the true top, and the gap of 2.9 eV is HSE06's by our DFT code.", "A hybrid can put a charge's structures and spins in another order than r²SCAN does, and tends to favour bonds between anions. So any other one that r²SCAN had relaxed was to be repeated too, if by r²SCAN's differences of energy it would come within 0.2 eV of being stable in HSE06, or within 0.8 eV where it has more such bonds than r²SCAN's choice. That added one run, at a charge of +1, but that changes none of the stable states.", "The level (+3/+2) lies 0.58 eV above the valence-band top and 2.34 eV below the conduction-band bottom. (+2/+1) lies 0.85 eV above the valence-band top and 2.06 eV below the conduction-band bottom. (+1/−1) lies 1.12 eV above the valence-band top and 1.79 eV below the conduction-band bottom. It takes more than one electron at once (negative U), and there the charge 0 lies 0.52 eV higher. (−2/−3) lies 1.88 eV above the valence-band top and 1.03 eV below the conduction-band bottom.", "At a charge of −3, its 3 nearest P (at first 2.37 Å away) move about 0.1 Å inwards, and its nearest Se (at first 2.44 Å away) moves about 0.1 Å inwards. At a charge of −2, with one unpaired electron and 68% of the atoms' spin on one P, its 3 nearest P (at first 2.37 Å away) move by up to 0.2 Å outwards and 0.2 Å inwards, and its nearest Se (at first 2.44 Å away) moves about 0.1 Å inwards. At a charge of −1, with two unpaired electrons and 71% of the atoms' spin on two P, its 3 nearest P (at first 2.37 Å away) move by up to 0.2 Å outwards and 0.2 Å inwards, and its nearest Se (at first 2.44 Å away) moves about 0.2 Å inwards. At a charge of +1, one Se atom nearby moves 2.1 Å, into the empty site, and then has 2 P at 2.32 Å. At a charge of +2, with one unpaired electron and 86% of the atoms' spin on three P and one Se, one Se atom nearby moves 2.5 Å, into the empty site, and then has 3 P at 2.43 to 2.53 Å.", "With self-interaction taken out, the study in r²SCAN traps a hole 2.00 eV from the valence-band top, at a charge of −2. Methods can differ by half an eV or more on such a carrier, even on one structure.", "Each charge's spin was chosen at a k-point that splits degenerate levels, and in PBEsol unless another came close there, so a higher one may be the true one. At a charge of +2 it has in effect become Se on Al's site beside a vacancy of Se. No barrier to that change was calculated, so a plain vacancy may persist, with other levels. Only the nearest neighbours are listed, so longer bonds may be left out.", "HSE06 often makes so wide a gap too narrow, by a few tenths of an eV or, in the widest, by over 2 eV, so levels may lie further from one edge or both than is given, and one just inside the true gap may be missed.", "Separate calculations, on this crystal or similar ones, suggest that, at a charge of −2 or −3, the vacancy may have a lower structure than this search found, in which an atom of another element has left its own site for the empty one. So the values that this is estimated to change most aren't given, and others may be off by some tenths of an eV. The other values and notes are for the structures that were found, which may persist behind a barrier that wasn't calculated."]}, "run_times": {"this_property": ["Our DFT code, r²SCAN single point (4 atoms, 108 k-points): 4 s on 4 vCPUs (Intel Xeon 6975P-C).", "Our DFT code, HSE06 single point (4 atoms, 108 k-points): 13 s on 16 vCPUs (AMD EPYC).", "Our DFT code, r²SCAN single point with band energies (4 atoms, 256 k-points, bands at 4 k-points): 7 s on 4 vCPUs (AMD EPYC).", "Our DFT code, r²SCAN DFPT Γ-point phonons, permittivity and Born charges with their ground state (4 atoms, 196 k-points, further k-points of its own for the field's response): 34 s on 4 vCPUs (AMD EPYC).", "pydefect, finite-size charge corrections, 62 runs: 2 to 6 s each on 4 vCPUs, summing to 2.8 min.", "Its runs, timed or not, include those on the perfect crystal, and the semilocal search for the defect's structures."]}}